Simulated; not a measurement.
{"material": "amorphous B₈₀H₂₀ at 2.102 g/cm³", "family": "covalent amorphous films", "design": {"base": "B", "second": "H", "second_percent": 20, "third": null, "third_percent": 0, "fourth": null, "fourth_percent": 0, "packing": 95}, "nominal_atomic_percent": {"B": 80.0, "H": 20.0}, "method": "One cell of this glass, which learned potentials quenched from the melt and DFT then relaxed. One cell's values scatter about the glass's. Springs hindered gas molecules from forming while it was hot, and where there is Si they also hinder any O from bonding to C or H. The density is an input. So fast a quench leaves far more dangling bonds than a real film has, and the composition may really crystallise or unmix. VASP then calculated the cells in r²SCAN+rVV10 at one k-point, without spin. A cell counts as relaxed if no force is over 0.15 eV/Å. A learned potential proposes how the ions follow a strain or a field, and directions in which it slides are pinned. That can leave one cell's modulus a fifth too high. The moduli are Voigt's averages, an upper bound. Neighbours are counted within 0.4 Å of the sum of their covalent radii but not across four-membered rings, and their means are over the atoms other than hydrogen. The mean bond length averages each kind of bond's median, and leaves out bonds to hydrogen. The formation energy is from the elements' crystals and molecules, whose runs had their own cutoff and k-meshes, with no correction. The electrons' responses are plain r²SCAN's. The spectrum is of independent electrons on a finer mesh, with the empty bands raised by HSE06's shift. The index is at 633 nm, from ε∞ in a finite field, with that spectrum's dispersion. A defect's absorption can pull a cell's index below √ε∞.", "check_against_measurements": {"summary": "Against measurements on deposited films, at their measured densities, this method's mean error, and its root-mean-square error in a change, were: Young's modulus 15% high and 31% (9 cases, and 4 with no value); index 31% high and 76% (10 cases, and 7 with no value); dielectric constant κ 4% low and 23% (13 cases, and 1 with no value). Over amorphous materials of all sorts, they were 1% high and 2% for 50 bond lengths, and 1% high and 13% for 53 coordination numbers. The index did no better than predicting no change. No formation energy or thermal conductivity was compared.", "properties": {"Young's modulus": {"bar": "missed, with an error in a change of 31%, against a bar of 22% and 143% for predicting no change", "least_change_taken_as_resolved": "37%"}, "dielectric constant κ": {"bar": "missed, with an error in a change of 23%, against a bar of 15% and 40% for predicting no change", "least_change_taken_as_resolved": "27%"}, "mean bond length": {"bar": "missed, with an error in a change of 2.7% among films, against a bar of 2% and 22% for predicting no change", "least_change_taken_as_resolved": "4%"}, "mean coordination number": {"bar": "missed, with an error in a change of 13% (15% among films), against a bar of 10% and 69% for predicting no change", "least_change_taken_as_resolved": "17%"}}, "failed": {"refractive index": "an error in a change of 76%, against a bar of 3.5% and 18% for predicting no change"}}, "caution": "Some of these results are doubtful; see the notes after them.", "atoms_in_the_cell": {"B": 93, "H": 23}, "density_g_per_cm3": 2.102, "youngs_modulus_gpa": 237.865, "mean_coordination": 6.0, "mean_bond_length_angstrom": 1.767, "formation_energy_ev_per_atom": 0.154, "pressure_gpa": 7.788, "bulk_modulus_gpa": 148.334, "shear_modulus_gpa": 96.478, "hse06_gap_between_levels_at_gamma_ev": 0.672, "failures": ["It gave no response to a field. Its ε∞ was very uneven or far too large, as a level in the gap can make it, and is left out."], "structure_from_the_learned_potential": {"cubic_cell_side_angstrom": 9.331, "positions_angstrom": {"B": [[7.931, 8.703, 3.477], [4.792, 4.693, 4.58], [2.44, 6.267, 3.426], [6.634, 7.728, 4.034], [7.076, 0.59, 2.578], [4.99, 7.673, 3.627], [1.105, 8.622, 4.698], [3.268, 2.309, 8.256], [2.868, 6.497, 5.376], [4.37, 8.434, 8.867], [4.572, 2.699, 7.227], [3.498, 1.7, 0.528], [5.821, 6.516, 6.166], [2.097, 3.924, 1.589], [2.39, 9.152, 3.41], [6.479, 3.921, 7.483], [5.505, 1.038, 6.867], [7.396, 7.302, 5.769], [9.089, 6.063, 3.865], [2.177, 2.174, 1.519], [3.929, 8.581, 2.541], [1.728, 2.592, 7.293], [8.728, 0.334, 2.408], [8.764, 3.226, 2.495], [5.7, 4.079, 3.218], [7.471, 6.166, 4.443], [7.436, 2.483, 5.098], [6.605, 4.731, 4.596], [8.19, 3.942, 7.511], [4.243, 3.097, 3.83], [0.25, 4.464, 3.648], [0.497, 4.557, 1.956], [7.13, 3.057, 3.252], [2.358, 2.452, 4.486], [2.686, 4.914, 5.915], [3.93, 2.317, 5.456], [9.11, 7.923, 2.401], [4.901, 1.359, 4.31], [8.864, 6.321, 5.525], [4.706, 2.834, 9.197], [5.412, 2.385, 2.811], [6.319, 0.999, 5.357], [8.792, 5.395, 8.23], [5.787, 8.456, 0.442], [0.61, 3.038, 1.102], [7.065, 0.986, 7.753], [6.707, 1.814, 0.111], [4.608, 7.201, 5.256], [1.112, 2.596, 5.685], [6.208, 0.556, 1.218], [6.019, 2.369, 7.953], [2.73, 4.09, 7.44], [9.101, 5.022, 6.564], [7.233, 4.792, 8.751], [9.221, 8.908, 0.989], [4.057, 9.116, 4.284], [2.512, 7.637, 2.192], [3.699, 1.276, 6.979], [4.075, 6.156, 4.086], [5.072, 1.802, 1.266], [2.442, 1.516, 5.853], [1.22, 7.649, 3.265], [4.446, 0.126, 1.129], [7.434, 8.897, 5.137], [3.618, 8.262, 6.021], [5.996, 8.702, 7.971], [8.801, 3.014, 4.142], [1.593, 3.995, 4.729], [7.098, 0.104, 9.191], [3.978, 6.8, 2.504], [7.289, 3.927, 6.012], [9.066, 1.804, 5.222], [6.499, 1.526, 3.777], [5.932, 5.712, 7.833], [5.736, 4.763, 6.146], [8.539, 6.884, 7.198], [3.218, 0.454, 8.572], [0.211, 1.483, 3.59], [4.329, 9.091, 7.312], [9.021, 0.125, 4.801], [6.713, 7.304, 7.325], [7.506, 6.453, 8.551], [1.907, 1.438, 3.058], [2.77, 3.058, 2.972], [1.841, 4.714, 3.114], [7.891, 0.951, 6.15], [4.148, 3.96, 6.096], [1.142, 6.937, 4.809], [1.939, 7.881, 6.027], [7.793, 6.956, 2.945], [0.547, 1.522, 1.924], [2.535, 9.295, 5.222], [1.249, 4.161, 6.446]], "H": [[1.583, 7.876, 7.143], [7.525, 2.536, 0.541], [8.285, 8.972, 0.029], [5.975, 7.432, 0.976], [7.657, 6.991, 0.243], [7.201, 6.51, 2.021], [0.961, 2.012, 7.971], [0.204, 3.049, 0.01], [0.841, 8.941, 0.307], [2.159, 7.593, 1.067], [2.12, 0.027, 8.547], [2.811, 4.532, 0.878], [8.66, 2.904, 7.788], [7.008, 4.467, 0.531], [9.275, 7.749, 7.505], [0.446, 5.445, 8.871], [4.324, 6.142, 1.58], [4.9, 5.825, 8.405], [2.898, 4.818, 8.355], [3.827, 7.382, 8.913], [4.772, 3.968, 0.182], [5.539, 4.792, 2.288], [0.102, 5.507, 1.383]]}}, "structure_relaxed_by_dft": {"cubic_cell_side_angstrom": 9.331, "positions_angstrom": {"B": [[7.893, 8.651, 3.471], [4.803, 4.726, 4.743], [2.457, 6.269, 3.373], [6.58, 7.727, 4.059], [7.02, 0.613, 2.634], [4.944, 7.69, 3.661], [1.099, 8.635, 4.73], [3.185, 2.235, 8.285], [2.81, 6.462, 5.336], [4.425, 8.387, 8.836], [4.519, 2.674, 7.309], [3.488, 1.688, 0.546], [5.812, 6.484, 6.316], [2.095, 3.923, 1.631], [2.377, 9.129, 3.362], [6.525, 3.901, 7.572], [5.395, 1.159, 6.798], [7.299, 7.296, 5.737], [9.1, 6.166, 3.836], [2.18, 2.2, 1.514], [3.93, 8.598, 2.505], [1.727, 2.528, 7.28], [8.756, 0.328, 2.531], [8.779, 3.251, 2.475], [5.642, 4.188, 3.264], [7.465, 6.144, 4.421], [7.42, 2.598, 5.054], [6.641, 4.688, 4.627], [8.224, 3.889, 7.595], [4.27, 3.052, 3.749], [0.205, 4.533, 3.644], [0.499, 4.578, 1.954], [7.119, 3.187, 3.25], [1.923, 2.206, 4.373], [2.66, 4.917, 5.937], [3.953, 2.386, 5.447], [9.112, 7.915, 2.383], [4.859, 1.411, 4.218], [8.865, 6.281, 5.508], [4.574, 2.89, 9.128], [5.515, 2.526, 2.694], [6.235, 1.063, 5.311], [8.903, 5.347, 8.282], [5.808, 8.443, 0.451], [0.623, 3.067, 1.078], [6.999, 0.989, 7.725], [6.808, 1.757, 0.075], [4.655, 6.955, 5.277], [1.027, 2.573, 5.759], [6.239, 0.569, 1.209], [5.975, 2.401, 8.013], [2.679, 4.08, 7.44], [9.062, 5.013, 6.605], [7.329, 4.758, 8.832], [9.265, 9.002, 1.045], [4.0, 9.218, 4.166], [2.5, 7.628, 2.183], [3.613, 1.221, 6.998], [4.026, 6.134, 4.031], [5.158, 1.892, 1.136], [2.478, 1.561, 5.797], [1.205, 7.634, 3.259], [4.464, 0.132, 1.08], [7.402, 8.894, 5.115], [3.698, 8.221, 5.931], [6.017, 8.647, 8.003], [8.78, 3.074, 4.107], [1.531, 3.895, 4.647], [7.123, 0.074, 9.148], [3.984, 6.838, 2.47], [7.357, 3.989, 6.108], [8.998, 1.833, 5.234], [6.516, 1.661, 3.789], [6.004, 5.669, 7.9], [5.738, 4.73, 6.259], [8.594, 6.783, 7.221], [3.252, 0.389, 8.607], [0.212, 1.577, 3.574], [4.376, 9.055, 7.271], [8.993, 0.141, 4.726], [6.804, 7.278, 7.373], [7.598, 6.429, 8.606], [1.843, 1.336, 2.951], [2.706, 3.083, 3.101], [1.826, 4.735, 3.133], [7.811, 0.946, 6.119], [4.112, 3.972, 6.176], [1.111, 6.955, 4.833], [1.968, 7.867, 6.003], [7.739, 6.983, 2.938], [0.458, 1.521, 1.835], [2.573, 9.3, 5.159], [1.243, 4.187, 6.398]], "H": [[1.708, 7.87, 7.155], [7.656, 2.466, 0.459], [8.314, 8.977, 0.018], [6.012, 7.432, 1.005], [7.77, 7.039, 0.255], [7.223, 6.458, 2.013], [0.989, 1.92, 7.984], [0.294, 3.169, 9.297], [0.869, 8.984, 0.328], [2.134, 7.585, 1.057], [2.164, 9.261, 8.594], [2.812, 4.532, 0.918], [8.702, 2.836, 7.798], [7.11, 4.43, 0.618], [9.313, 7.694, 7.443], [0.558, 5.374, 8.92], [4.379, 6.204, 1.552], [4.98, 5.791, 8.483], [2.837, 4.789, 8.372], [3.865, 7.341, 8.898], [4.622, 4.024, 0.118], [5.553, 4.935, 2.353], [0.131, 5.54, 1.385]]}}, "notes_on_the_results": {"known_limit": "A later test found that the cells of amorphous B₈₀H₂₀ at 2.102 g/cm³ (a packing of 95) have partly unmixed. On average, B is 96% of the atoms in a cell's richer half and 63% in the other, where a random mix would give about 86% and 74%. The means over the cells may therefore depend on their size, and needn't be a uniform film's. "}, "run_times": ["melt and quenches on learned NEPs in LAMMPS, and an anneal on PET-MAD-S 1.6, 6 runs (114 to 116 atoms): 6,205 to 6,564 s each on 4 vCPUs (AMD EPYC).", "r²SCAN+rVV10 relaxation in VASP, 6 runs (114 to 116 atoms): 349 to 905 s each on 16 vCPUs (AMD EPYC, Intel Xeon).", "r²SCAN response to a field in VASP, 3 runs (114 to 116 atoms): 312 to 834 s each on 16 vCPUs (AMD EPYC, Intel Xeon).", "r²SCAN+rVV10 force constants in VASP, 3 runs (114 to 116 atoms): 403 to 1,521 s each on 16 vCPUs (AMD EPYC, Intel Xeon).", "r²SCAN+rVV10 elastic constants in VASP, 6 runs (114 to 116 atoms): 326 to 847 s each on 16 vCPUs (AMD EPYC, Intel Xeon).", "HSE06 levels in VASP, 4 runs (114 to 116 atoms): 30 to 47 s each on 16 vCPUs (AMD EPYC, Intel Xeon).", "r²SCAN optical spectrum in VASP, 4 runs (114 to 116 atoms): 125 to 150 s each on 16 vCPUs (AMD EPYC, Intel Xeon).", "r²SCAN response to a field in VASP, with no result: 1,708 s on 16 vCPUs (AMD EPYC)."]}